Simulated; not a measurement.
{"formula": "LaPd3Ga2", "space_group": "P6/mmm", "property": "orbital make-up of the electronic states", "method": {"name": "r²SCAN, with Löwdin's projections of the states", "program": "our DFT code", "known_error": "In our tests on 61 crystals, our DFT code and VASP agreed within 0.05 eV on a centre and 1 point on a share nine times in ten, but another choice of orbitals often changes a share by 10 to 60% of itself, and typically moves a centre by 0.1 eV, or by 0.3 for an early metal's d and 0.7 for a metal's p."}, "notes": ["Our DFT code projects the states on free atoms' orbitals, made orthogonal by Löwdin's method, and our own script averages over energy, so counts and shares are approximate.", "A shell's centre is the mean energy of the middle 80% of its filled states, over all its element's atoms, and its marks are the means around their 10% and 90% points. Its count includes its share of the bonds, so a formally empty shell has one too.", "Energies are from the Fermi level, and states are counted down to −12 eV, or −17 for La 5d, Ga 4s and Ga 4p. A shell may have gaps between its marks, so its centre is a mean and needn't be a level. Weight in a distant band can pull a mark far out, and the centre too.", "Densities of states are of both spins, and are converged to about 5%, except beside narrow peaks and in dips. Those at the Fermi level are averaged over about 0.1 eV, so beside a steep edge they take in its tail.", "The rest of the states lies in shells that aren't named, such as most elements' outer s, or in no orbital, as between the atoms. Most metals' empty p shells aren't projected on, so their neighbours' counts and shares take in part of that weight.", "The d shell of La is wide enough to take in part of the neighbours' states, so its weight in the filled states and at the Fermi level can be too high.", "The f shell of La is empty in the free atom, so its count is mixed in from other states, and its weight in the filled states and at the Fermi level depends much on the projection."], "values": {"filled_shells": {"La 5d": {"electrons_per_atom": 2.0, "centre_eV": -2.87, "lower_mark_eV": -6.9, "upper_mark_eV": -0.2}, "La 4f": {"electrons_per_atom": 0.2, "centre_eV": -2.28, "lower_mark_eV": -4.9, "upper_mark_eV": -0.3}, "Pd 4d": {"electrons_per_atom": 9.2, "centre_eV": -3.67, "lower_mark_eV": -5.3, "upper_mark_eV": -2.3}, "Ga 4s": {"electrons_per_atom": 1.1, "centre_eV": -7.14, "lower_mark_eV": -8.9, "upper_mark_eV": -2.2}, "Ga 4p": {"electrons_per_atom": 2.1, "centre_eV": -3.42, "lower_mark_eV": -6.3, "upper_mark_eV": -0.7}}, "states_at_the_fermi_level_per_eV_per_atom": 0.46, "mean_states_per_eV_per_atom_in_ranges_from_the_fermi_level": {"−1.5 to 0 eV": 0.37, "−0.3 to 0 eV": 0.39, "0 to 0.3 eV": 0.72, "0 to 1.5 eV": 0.7}, "shares_at_the_fermi_level_percent": {"La 5d": 33, "Pd 4d": 25, "Ga 4p": 23, "Ga 4s": 3, "La 4f": 3, "the rest": 13}, "states_at_the_fermi_level_per_eV_per_atom_of_its_element": {"La 5d": 0.91, "La 4f": 0.072, "Pd 4d": 0.22, "Ga 4s": 0.044, "Ga 4p": 0.31}}, "structure": {"cell": {"a": 5.629, "c": 3.999}, "sites": [["La", "1a", 0, 0, 0], ["Pd", "3g", 0.5, 0, 0.5], ["Ga", "2c", "1/3", "2/3", 0]], "relaxed_in": "r²SCAN", "starting_structure": "a calculated one from the Alexandria database"}, "ground_state": {"method": "r²SCAN", "program": "our DFT code", "energy_above_hull_meV_per_atom": 9, "magnetic_order": "none"}, "notes_on_the_results": {"notes": ["Within 1.5 eV of the Fermi level the density of states, per eV and atom and averaged over about 0.1 eV, is highest (1.14) at the upper end of that range. Within 1.5 eV of the Fermi level it is lowest (0.30) at −0.75 eV."]}, "run_times": {"this_property": ["Our DFT code, r²SCAN single point with density of states (6 atoms, 441 k-points, 3,332-point k-mesh for the density of states): 28 s on 4 vCPUs (AMD EPYC)."]}}